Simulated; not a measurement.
{"formula": "Na2USiO6", "space_group": "I4_1/acd", "property": "Bader charges", "method": {"name": "r²SCAN, with Bader's analysis of the density", "program": "our DFT code", "known_error": "In our tests on over 100 crystals, our DFT code's and VASP's mean charges of an element differed by 0.01 e in the median, and by about 0.3 e at most, in perchlorates, where our DFT code's match a calculation with all the electrons."}, "notes": ["Sites are numbered by element in the order of the structure's list, and are given only where an element's atoms differ by 0.05 e or more.", "A Bader charge is not an oxidation state: in a salt it's usually smaller, and in an alloy it also counts how the atoms share the space.", "Our own script averages the atoms' charges, and gives any maximum of the density on a bond between two like atoms of a non-metal or metalloid to those atoms.", "The values leave out spin–orbit coupling.", "The remaining notes are on the crystal's structure and ground state.", "A real form can lie above another if it is made at high pressure or temperature. DFT can also misrank two forms, as r²SCAN puts rutile above anatase, and hcp Co above bcc.", "Where empty 5f levels set the gap, that in r²SCAN can be far narrower than a hybrid functional's, and we haven't tested it against measurement.", "With spin–orbit coupling a gap in r²SCAN is usually too narrow, so it needn't be nearer the real one than the gap without."], "caution": "The crystal's structure or ground state is in some doubt; see the notes after the results.", "structure": {"origin_choice": 2, "cell": {"a": 12.674, "c": 13.873}, "sites": [["Na", "8a", 0, 0.25, 0.375], ["Na", "8b", 0, 0.25, 0.125], ["Na", "16f", 0.1914, 0.4414, 0.125], ["U", "16c", 0, 0, 0], ["Si", "16e", 0.0894, 0, 0.25], ["O", "32g", 0.017, 0.0286, 0.1564], ["O", "32g", 0.0675, 0.1304, 0.4956], ["O", "32g", 0.1517, 0.0822, 0.9728]], "relaxed_in": "r²SCAN", "starting_structure": "a calculated one from the Materials Project"}, "values": {"mean_charges_e": {"Na": 0.9, "U": 3.04, "Si": 3.31, "O": -1.36}, "charges_of_unlike_sites_e": {"O1": -1.49, "O2": -1.07, "O3": -1.52}, "mean_basin_volumes_Å3": {"Na": 9.3, "U": 14.4, "Si": 2.9, "O": 17.2}}, "ground_state": {"method": "r²SCAN", "program": "our DFT code", "energy_above_hull_meV_per_atom": 49, "magnetic_order": "none"}, "notes_on_the_results": {"notes": ["The remaining notes are on the crystal's structure and ground state.", "Another structure of this formula, one built by analogy with a form of Na₂UGeO₆, in space group P4_2/m, lies 49 meV per atom below the crystal.", "The ground state's band edges weren't searched for again with spin–orbit coupling, so its gap with that may be too wide."]}, "run_times": {"this_property": ["Our DFT code, r²SCAN single point with Bader charges (80 atoms, 45 k-points): 68 s on 16 vCPUs (Intel Xeon)."]}}